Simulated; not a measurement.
{"conductor": "TiSi2 (C54)", "space_group": "Fddd", "boundary": "(011) twin boundary", "disorientation_deg": 88, "guest": "Ru in place of Si", "series": ["The resistance that guests add to the (011) twin boundary of TiSi2 (C54)", "The resistance that Ru adds to conductors' grain boundaries"], "method": "Landauer transmission at zero bias between two semi-infinite perfect crystals, from plane-wave PAW DFT in our DFT code, in r²SCAN, PBEsol and LAK (the meta-GGA of Lebeda, Aschebrock and Kümmel), all on one structure. The junction's potential comes from a slab of 98 atoms, with about 15 Å or more of each crystal, k-points that span 38 Å or more, a Gaussian smearing of 0.1 eV and no search for lower electronic states. Each crystal's potential comes from a bulk run of its own. The plane waves fade out smoothly around 450 eV in r²SCAN, 360 eV in PBEsol and 570 eV in LAK. The conductance per area, G, is averaged over the electrons' energies at 300 K, with the atoms at rest, and is summed over 1,264 inequivalent k-points in r²SCAN, which the program refined. With G₁ and G₂ the perfect crystals' ballistic conductances, the specific resistance is 1/G − (1/G₁ + 1/G₂)/2, a formula that takes the arriving electrons' directions to be randomised. 1 fΩ m² is 10⁻¹⁵ Ω m². Those sizes and methods are of the cell with 3.53 guests per nm². The clean boundary has the same cutoffs, in its own repeat.", "structure_found_by": "The clean boundary is flat, ordered and at 0 K. 1,394 trials on interatomic potentials, ranked by the learned potential PET-MAD, proposed its forms, at the crystal's own composition. r²SCAN relaxed the best in a periodic bicrystal, whose boundaries are about 12 Å apart, and this is the lowest that ended soundly, or the simplest that ties with it. It was then set between two perfect crystals at r²SCAN's lattice, which were held at the offset of that bicrystal's grains, and r²SCAN relaxed the 19 Å between them again, in a slab with about 7 Å or more of each. At 0.88 guests per nm², a learned potential proposed the guest's sites, r²SCAN relaxed 2 of them, and the lowest sound one was taken. Each denser cell starts from that site in a smaller repeat, with no new search, so it needn't be the lowest form at its coverage, and whether it would form wasn't calculated. Every cell was relaxed as a bicrystal with guests at one of its two boundaries, whose grains could part and slide, and then between perfect crystals as the clean one was. The guests are an ordered array, and not a random one. The dilute guest had no moment over 0.1 μB, so no cell has spin.", "tests": "On 15 ordered grain boundaries in 11 conductors, 25 Å of each crystal in the slab changed the resistance by at most 0.5%. Relaxing a region about 10 Å thicker around each of those boundaries changed its resistance by at most 2%. As a second code, SIESTA with TBtrans repeated 200 of our smaller ordered boundaries in PBEsol, on the same structures and by the same formula. Of those, 95 had a guest, and 183 were drawn at random. It gave no result on 2 more. Our DFT code's whole resistance differed from SIESTA's by a median 1.3%, and by at most 20%. In seven null tests, in which the guest was the host's own atom in a shaken supercell, the resistance came within 1.5% of the clean boundary's, and our margin for a real change is twice that. Without the refined run, what the guests add in the main method moved by a median 0.2% of the clean boundary's resistance, and by at most 3%, in 51 cells of 19 cases. A null test at copper's coherent twin was then 3.6% off, so without that run the margin is 7% at a boundary that reflects under a tenth.", "lab_check": "We found no usable measurement of what a known amount of an impurity adds to a boundary's resistance. On elemental metals' clean boundaries this method missed its lab check, as in earlier studies, since real polycrystals resisted up to several times as much.", "the_dilute_site": {"about": "In r²SCAN, PBEsol and RPBE, on r²SCAN's structures, scaled to each method's lattice, at a fixed length and at 0 K. A negative energy favours the boundary over the guest's lowest such site in the bulk. In 20 tests, twice the area moved such an energy by about 0.04 eV on average (3 to 6% of the mean size), and by 0.2 eV at most. The lab check above isn't of these energies.", "sort": "in place of Si", "distance_from_the_boundary's_plane_A": 1.31, "segregation_energy_eV": {"r²SCAN": -0.61, "PBEsol": -0.58, "RPBE": -0.57}}, "by_coverage": [{"guests_per_nm2": 0.88, "guests'_spacing_along_their_rows_and_between_those_A": [11.2, 10.1], "doubts": ["Some of these results are doubtful; see the notes after them."], "results": {"r²SCAN": {"specific_resistance_fOhm_m2": 1.15, "conductance_per_fOhm_m2": 0.3591, "perfect_crystal's_ballistic_conductance_per_fOhm_m2": 0.612, "percent_of_channels_reflected": 41.3, "program's_estimate_of_the_k_sum's_error_in_the_conductance_percent": 0.8}, "PBEsol": {"specific_resistance_fOhm_m2": 1.12, "conductance_per_fOhm_m2": 0.3626, "perfect_crystal's_ballistic_conductance_per_fOhm_m2": 0.611, "percent_of_channels_reflected": 40.7, "program's_estimate_of_the_k_sum's_error_in_the_conductance_percent": 0.8}, "LAK": {"specific_resistance_fOhm_m2": 1.14, "conductance_per_fOhm_m2": 0.3619, "perfect_crystal's_ballistic_conductance_per_fOhm_m2": 0.616, "percent_of_channels_reflected": 41.2, "program's_estimate_of_the_k_sum's_error_in_the_conductance_percent": 0.8}}, "clean_boundary's_specific_resistance_fOhm_m2": {"r²SCAN": 0.826, "PBEsol": 0.783, "LAK": 0.814}, "added_resistance_fOhm_m2": {"r²SCAN": 0.325, "PBEsol": 0.34, "LAK": 0.326}, "added_as_percent_of_the_clean": {"r²SCAN": 39, "PBEsol": 43, "LAK": 40}, "agreement": "All 3 methods with a value have it raise the resistance, by 39% to 43%.", "in_r²SCAN": {"guest's_neighbours_within_1.25_times_its_shortest_bonds_A": {"Si": [2.38, 2.47, 2.57, 2.63, 2.85], "Ti": [2.53, 2.56, 2.67, 2.87, 2.88]}, "widening_over_the_clean_boundary_A": 0.01, "grains'_slide_from_the_start_A": 0.02, "largest_change_in_a_distance_under_3.5_A_from_the_start_A": 0.01, "guest's_Bader_charge_e": -1.01}, "notes_on_the_results": {"doubts": ["In r²SCAN and PBEsol and LAK this cell or the clean one lacks the second, refined self-consistent run, so their difference is less sure."]}}, {"guests_per_nm2": 3.53, "guests'_spacing_along_their_rows_and_between_those_A": [4.8, 5.9], "doubts": ["Some of these results are doubtful; see the notes after them."], "results": {"r²SCAN": {"specific_resistance_fOhm_m2": 2.02, "conductance_per_fOhm_m2": 0.2736, "perfect_crystal's_ballistic_conductance_per_fOhm_m2": 0.612, "percent_of_channels_reflected": 55.3, "program's_estimate_of_the_k_sum's_error_in_the_conductance_percent": 0.7}, "PBEsol": {"specific_resistance_fOhm_m2": 1.98, "conductance_per_fOhm_m2": 0.2762, "perfect_crystal's_ballistic_conductance_per_fOhm_m2": 0.611, "percent_of_channels_reflected": 54.8, "program's_estimate_of_the_k_sum's_error_in_the_conductance_percent": 0.7}, "LAK": {"specific_resistance_fOhm_m2": 1.98, "conductance_per_fOhm_m2": 0.2777, "perfect_crystal's_ballistic_conductance_per_fOhm_m2": 0.615, "percent_of_channels_reflected": 54.9, "program's_estimate_of_the_k_sum's_error_in_the_conductance_percent": 0.7}}, "clean_boundary's_specific_resistance_fOhm_m2": {"r²SCAN": 0.826, "PBEsol": 0.783, "LAK": 0.814}, "added_resistance_fOhm_m2": {"r²SCAN": 1.19, "PBEsol": 1.2, "LAK": 1.16}, "added_as_percent_of_the_clean": {"r²SCAN": 145, "PBEsol": 153, "LAK": 143}, "agreement": "All 3 methods with a value have it raise the resistance, by 143% to 153%.", "in_r²SCAN": {"guest's_neighbours_within_1.25_times_its_shortest_bonds_A": {"Si": [2.4, 2.43, 2.62, 2.66, 2.82], "Ti": [2.54, 2.54, 2.75, 2.89, 2.89]}, "widening_over_the_clean_boundary_A": 0.04, "grains'_slide_from_the_start_A": 0.17, "largest_change_in_a_distance_under_3.5_A_from_the_start_A": 0.17, "guest's_Bader_charge_e": -1.01}, "notes_on_the_results": {"doubts": ["In r²SCAN and PBEsol and LAK this cell or the clean one lacks the second, refined self-consistent run, so their difference is less sure."]}}], "the_boundary": {"about": "In r²SCAN, for the clean boundary in the periodic bicrystal. A bond joins unlike atoms within 3.47 Å. An atom is disturbed if its neighbours lie, as a root mean square, over a tenth of the shortest bond from their places in either grain.", "lattice_constants_A": [4.779, 8.228, 8.521], "energy_J_m2": 0.273, "excess_volume_A3_per_A2": 0.12, "repeat's_area_A2": 28.3, "the_boundary's_plane_is": "a mirror", "disturbed_atoms_per_nm2": 35.3, "net_bonds_missing_per_nm2": 0.0, "shortest_distances_A": {"bicrystal": {"Si–Si": 2.31, "Si–Ti": 2.48, "Ti–Ti": 3.18}, "bulk": {"Si–Si": 2.52, "Si–Ti": 2.55, "Ti–Ti": 3.19}}}, "structure_at_3.53_guests_per_nm2": {"guest's_place_among_the_atoms_between_counted_from_0": 16, "repeat_in_the_plane_A": [[4.7789, 0.0, 0.0], [0.0, 5.9227, 0.0]], "lower_crystal": {"fills_the_heights_below_A": 2.527, "vectors_A": [[-4.7789, 0.0, 0.0], [0.0, -5.9227, 0.0], [2.3894, 2.8576, 2.9596]], "atoms_A": [["Ti", 4.17, 1.487, 5.968], ["Ti", 2.975, 1.59, 3.008], ["Si", 1.78, 0.765, -0.913], ["Si", 1.78, 2.623, 1.011], ["Si", 2.975, -0.339, 1.011], ["Si", 2.975, 3.519, 5.006]]}, "atoms_between_A": [["Ti", 1.781, 4.55, 3.007], ["Ti", 2.977, 1.587, 3.01], ["Si", 4.172, 5.474, 3.968], ["Si", 0.581, 2.52, 3.974], ["Si", 2.975, 3.513, 5.005], ["Si", 1.767, 0.553, 4.998], ["Ti", 4.171, 1.491, 5.976], ["Ti", 0.574, 4.446, 5.991], ["Si", 1.78, 2.394, 6.89], ["Si", 2.981, 5.365, 6.9], ["Si", 0.568, 0.509, 7.995], ["Si", 4.147, 3.425, 8.024], ["Ti", 1.751, 4.364, 8.851], ["Ti", 2.981, 1.331, 8.914], ["Si", 4.238, 5.249, 9.992], ["Si", 0.711, 2.231, 10.064], ["Ru", 3.123, 3.193, 10.638], ["Si", 1.912, 0.15, 10.831], ["Ti", 0.735, 4.1, 11.987], ["Ti", 4.221, 1.093, 12.035], ["Si", 3.121, 3.21, 13.033], ["Si", 1.864, 0.206, 13.155], ["Si", 0.698, 2.22, 13.977], ["Si", 4.291, 5.139, 14.023], ["Ti", 3.117, 1.29, 14.989], ["Ti", 1.906, 4.232, 14.995], ["Si", 0.718, 0.343, 15.956], ["Si", 4.309, 3.306, 15.962], ["Si", 3.111, 5.266, 16.992], ["Si", 1.916, 2.302, 16.992], ["Ti", 4.307, 1.377, 17.949], ["Ti", 0.721, 4.335, 17.953], ["Si", 3.111, 3.406, 18.912], ["Si", 1.914, 0.446, 18.911], ["Si", 4.303, 5.372, 19.945], ["Si", 0.719, 2.409, 19.946], ["Ti", 3.11, 1.481, 20.91], ["Ti", 1.913, 4.442, 20.909]], "upper_crystal": {"fills_the_heights_above_A": 21.39, "vectors_A": [[4.7789, 0.0, 0.0], [0.0, 5.9227, 0.0], [-2.3894, -2.8576, 2.9596]], "atoms_A": [["Ti", 0.72, 4.34, 17.95], ["Ti", 1.914, 4.237, 14.99], ["Si", 3.109, 5.062, 11.069], ["Si", 3.109, 3.204, 12.993], ["Si", 1.914, 6.166, 12.993], ["Si", 1.914, 2.308, 16.988]]}}, "run_times": ["r²SCAN relaxation between two leads, in our DFT code (66 atoms): 9 s on one H200.", "r²SCAN relaxation of a bicrystal and its third vector, in our DFT code (192 atoms): 98 s on 32 vCPUs (AMD EPYC).", "r²SCAN relaxation of a bicrystal and its third vector, in our DFT code (192 atoms): 12 s on one H200.", "r²SCAN relaxation between two leads, in our DFT code, 2 runs (66 to 264 atoms): 47 to 297 s each on 32 vCPUs (AMD EPYC, Intel Xeon).", "r²SCAN transmission in our DFT code, 2 runs (98 to 392 atoms): 95 to 573 s each on one H100.", "PBEsol transmission in our DFT code, 2 runs (98 to 392 atoms): 79 to 454 s each on one H100.", "LAK transmission in our DFT code, 2 runs (98 to 392 atoms): 119 to 885 s each on one H100.", "r²SCAN transmission in our DFT code (98 atoms): 325 s on 32 vCPUs (AMD EPYC).", "PBEsol transmission in our DFT code (98 atoms): 613 s on 32 vCPUs (Intel Xeon).", "LAK transmission in our DFT code (98 atoms): 1,517 s on 32 vCPUs (Intel Xeon).", "r²SCAN relaxation of a bicrystal and its third vector, in our DFT code, 2 runs (48 atoms): 20 to 179 s each on 16 vCPUs (AMD EPYC, Intel Xeon)."]}